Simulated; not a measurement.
{"film": "Ni", "face": "Ni(111)", "precursor": "Ni(dmap)2", "co_reactants": ["CH3OH"], "abbreviations": {"Hdmap": "1-dimethylamino-2-propanol, C5H13NO", "dmap": "1-dimethylamino-2-propoxide, C5H12NO"}, "about": "A calculated cycle of thermal atomic layer deposition (ALD), in growth on one face of the film itself, so it says nothing of nucleation on another material. Its values are calculated, and use a measurement only where they say so. The precursor and the process may never have been tried, and volatility wasn't calculated. * marks an adsorbed species, (g) a gas and (s) a solid. Formulas show which atoms are joined, and no multiple bonds.", "caveat": "In rev-vdW-DF2's tests of this slab with Cl, CO and an adatom, a finer k-mesh than the energies' moved an energy of adsorption by up to 0.01 eV (0.8%), a wider cell (where the site was the same) by 0.007 eV (0.4%), and more held layers by 0.01 eV (0.6%), where the percentages are of those energies' mean size. r²SCAN+rVV10 makes the clean slab a stronger magnet than rev-vdW-DF2 does (0.81 μB an atom against 0.65), and can stand apart on it: counted from CH₄ and H₂, it puts a C atom 0.48 eV higher, against at most 0.13 on the pure metals without spin.", "series": ["Thermal ALD on Ni(111) with CH3OH, in which the metal's precursor changes", "Thermal ALD on Ni(111) from Ni(dmap)2, in which the co-reactant changes", "Thermal ALD from Ni(dmap)2 and CH3OH, in which the film or its face changes"], "conditions": "Ni(dmap)2 at 10 Pa for 2 s, then CH3OH at 100 Pa for 10 s, each followed by 5 s in vacuum.", "method": {"slab": "The slab was cut from the crystal at rev-vdW-DF2's lattice (a = 3.497 Å), and is 6.1 Å thick, with its lowest 50% of atoms held. It's a magnet in rev-vdW-DF2, with up to 0.7 μB on an atom, and the learned potentials that proposed its structures take no spin.", "dft": "Plane-wave PAW DFT in our DFT code. Each adsorbed fragment and each step was calculated alone on a slab about 11 to 14 Å wide. Learned potentials proposed poses and paths, and rev-vdW-DF2 gave the structures and the adsorbates' harmonic vibrations. r²SCAN+rVV10, optB88-vdW and RPBE are single points on those. optB88-vdW is close kin to rev-vdW-DF2, so their agreement shows little. RPBE has no dispersion, and can leave a molecule unbound on those structures, which acts as a false barrier to its landing, so its kinetics means little for bulky precursors.", "network": "The steps were listed by rule: the loss of each ligand, the scissions of small fragments, chosen transfers of H and of ligands, and the ways to volatile products. A step outside that list may be faster. A metal complex or silane that any of our cycles doses is taken only in the pose in which it lands, even where a step makes it on the face. Some have a form that is lower by 0.2 to about 2 eV, so such a step can be far too slow. A larger ligand breaks down only by the one or two routes that a rough search with the learned potential PET-MAD found easiest, and takes H in one order. That choice matters: for one Ru precursor, adding other cycles' carbon fragments cut the growth 7 to 600 times, and the precursor's own deposition thousands of times.", "rates": "Harmonic transition-state theory, on the adsorbates' own modes less a saddle's lowest, with those under 50 cm⁻¹ raised to that, and ideal gases with their full entropy. There's no tunnelling, and equivalent paths count once. Diffusion and a molecule's landing in its adsorbed state are assumed to have no barrier. An atom joins or leaves a solid, with no barrier, as a bare adatom. On a flat face a lone one usually lies well above the solid, so the last ligand may leave more easily at a real step or island. A metal atom can also do so with one of the face's O, as at a kink, and in a further run with one halogen. Either can give etching, which may or may not be real. Where DFT's layers of a compound film's own elements, or of Al or Zn, gather into islands, atoms also pass straight between those and the solids, which can speed etching as well as growth, though a step's values are a lone adatom's. Other atoms first have to leave theirs.", "simulation": "Our own mean-field rate equations, with 15 sites a nm² and nothing fitted to measurements, ran from the clean face for up to 100 cycles. Residues can go on building up for thousands, so even a growth that isn't marked as still changing may later fall, or stop. By-products never return, one with a metal, Si or B but no C or H leaves no faster than its vapour pressure in that functional allows (where it isn't also a reactant, and the calculated solids and 100 Pa of O2 can make it up; RPBE's is often many powers of ten above the others', and can give false etching), and the face keeps its structure. In a cycle, residues stay on top and block the face, and a solid that their chemical potentials favour is only noted. The precursor was also run by itself, on the steps that all its cycles on this face share, and once more with its metal's carbides, nitrides, oxides and phosphides free to grow and one atomic layer of the film within reach. Any carbon of its own can also become graphite, with no barrier, in a third such run, and in no other. In those three its own O, and its N except on a nitride, are crowded as its other fragments are. No other solid has a surface of its own, so the model can miss the growth of an oxide that ends a real window. The cycles ended sooner only where they repeated exactly, or were very slow to integrate. Any others are marked as still changing if their deposit varied by over 5% plus 0.005 atoms a nm² in the last 30, unless they swing. A swing's mean can depend on the time steps. Bare foreign adatoms that are under 1e-20 a site name no solid, unless the face also holds islands of them, or bare carbon chains.", "crowding": "A fragment's binding weakens as in DFT's layers of it, or of one with the same two or more atoms other than H, and steeply beyond the densest, which a small cell can make too sharp for a large ligand. Any other, and NH3, is raised by the layer's spreading pressure times its van der Waals footprint, and if it's volatile by at most its binding. Any attraction in DFT's layers is left out, unless single atoms gather into islands. A gas with a calculated vapour pressure counts as volatile above 1e-4 Pa, a sharp switch that can itself start or stop the growth. Only this cycle's own layers lend their curves, so another cycle on this face may crowd the same fragment differently. A molecule that may lie on top of the layer takes almost no room, so one that evaporates slowly can pile up past a layer. A metal complex's saddle is raised as its reactants are, and any other by the mean of its two sides. There are no hydrogen bonds between unlike species, so NH3 and H2O are hindered too much. In 5678 of our rev-vdW-DF2 calculations of a fragment or a saddle in a layer of another, made after this rule was chosen, the mean rise was 0.52 eV, and 0.80 eV by this rule, whose mean error was 0.50 eV (77% of the rises' mean size). 40% of those layers were of O, CO, Cl or F, and 75% on pure metals. A full layer can jam, since a step's products need their whole size in it, which can give a false lack of growth. Growth can be very sensitive to those sizes: making one residue 7% smaller cut one cycle's a hundredfold, and giving fragments that differ only in H their own sizes, in place of one, moved some onsets by over 200 K, in several functionals alike. The model also assumes that H crowds only H, that bare metal atoms crowd only each other, that a co-reactant's own O, N, halogen, Si, B, Al or Zn species crowd only each other (but for O beside a halide or oxide precursor), and that all the rest crowd each other. In DFT's layers those groups do crowd each other. The assumption stands in for a real layer's defects and for reactions on top of it, so the groups' amounts can add up to more than a real face holds. One further run has a single group. Where a layer was calculated in two cells, and its lone fragment binds more strongly in the wider one than in the narrower, that gain is left out, as is any smaller repulsion."}, "checks_against_measurements": ["This model missed our pass mark against published processes (70% of each outcome right, and temperatures within 50 K, better than guessing their median and 75% in order). So did an earlier version, whose cases guided its changes. It ran at its own doses, on flat faces, and is fitted to no case, but wasn't built blind to any. Growth counted, self-limited or not, at any temperature that the paper tried, unless one foreign solid stayed favoured. The figures are rev-vdW-DF2's. Its new cases are too few for a pass. Of 6 processes that grew the metal, it grew it in 3, but all of those are just old cases with one more dose. In 6 that grew an oxide or a nitride, it grew no metal, but nothing else either. For 7 precursors, its temperatures of decomposition were a mean 219 K from the published ones (42% of the absolute temperature; +162 K with its sign), or 120 K (23%; +40 K) if their carbon can become graphite, against 85 K for guessing their median. Many of the published ones are only upper bounds, and one is disputed. On the old cases, which are no test of the changes, it grew the metal in 19 of the 24 that did (RPBE in 4, and rev-vdW-DF2 in 2 if every adsorbate crowds every other), and wrongly in 3 of the 11 that didn't. It was off by 78 K (16%; +58 K) in 18 lowest reported temperatures of growth, against 47 K for guessing, and by 267 K (50%; +255 K) in 8 of decomposition, or 126 K (24%; +37 K) with graphite, against 86 K. Temperatures outside 50 to 650 °C count as those ends, and without graphite 9 of the 15 precursors didn't decompose below 650 °C. Most of the processes that grew the metal burn the ligands of Ru, Rh or Ir, and none confirms the model's growth from a chloride, or of a silicide or an aluminide.", "The model also missed our pass mark on published processes for Co, Cu, Ni, Pt, W and four nitrides, with no silicide or aluminide among them. They were listed beforehand, but the model was then changed after runs on closely related cycles, and a few weren't calculated. In rev-vdW-DF2 it grew the metal in 13 of 15 that did (7 if every adsorbate crowds every other, and 4 in RPBE), though two of those were only a Cu precursor's own decomposition. The count stayed at 13 until more of nitrogen's steps were added, which made it 14, but that came after these results had been seen, so the gain is no test. It grew the metal in just 2 of 12 more that had been set aside as poorer tests. It grew a conducting nitride in 2 of 10 that did, and only from 450 °C. Of 28 that gave an oxide, another nitride or nothing, it wrongly grew the conductor in 11 (4 with that crowding), and nothing in 14. With O₂ or O₃ as the only co-reactant, all 12 processes of Co, Cu, Ni and W really gave oxides, but it gave the metal in 7. It was off by a mean 122 K (23% of the absolute temperature; +89 K with its sign) in 11 lowest reported temperatures of growth, most of all on the nitrides, against 79 K for guessing their median. In 11 temperatures of decomposition, many only bounds and none on Cu or Ni, it was off by 264 K (51%; +264 K), or 135 K (26%; +84 K) with graphite, against 66 K. Those figures count as 650 °C the 2 that didn't grow below that, and the 7 that didn't decompose (1 with graphite).", "Against the tabulated enthalpies of 26 whole reactions of 12 precursors (halides, carbonyls and RuO₄), for each molecule of precursor, the mean absolute error was 1.57 eV (47% of the mean size) in rev-vdW-DF2, 1.59 (47%) in r²SCAN+rVV10, 1.94 (57%) in optB88-vdW and 1.76 (52%) in RPBE. Every one was too far uphill in every method, so the methods' spread doesn't show this error. VASP repeated three of them in all but RPBE, and was a further 0.05 to 0.36 eV uphill (2% to 13% of the error). In rev-vdW-DF2, 93 differences between them of over 0.3 eV (5.1 on average) were 15% off, and 95% had the right sign. So rev-vdW-DF2 missed our pass mark (0.5 eV and 15%). For 3 that burn two precursors' ligands, the mean absolute error was 5.53 eV (8.9% of the mean size) in rev-vdW-DF2, 4.46 (7.1%) in r²SCAN+rVV10, 5.67 (9.1%) in optB88-vdW and 4.88 (7.8%) in RPBE. So rev-vdW-DF2 missed our pass mark (the same).", "Against 15 barriers of small molecules on Ru, Rh, Ir and NiAl, derived from measurements (three are those of functionals that match molecular beams, one of them RPBE), the mean absolute error was 0.41 eV (46% of the mean size) in rev-vdW-DF2, 0.50 (55%) in r²SCAN+rVV10, 0.35 (39%) in optB88-vdW and 0.16 (18%) in RPBE. On average rev-vdW-DF2 put the 7 from the gas 0.56 eV (77%) too low, the 5 splittings on the surface 0.29 eV (31%) too low and the 3 recombinations 0.28 eV (22%) too high. In rev-vdW-DF2, 29 differences between them of over 0.2 eV (0.87 on average) were 58% off, and 86% had the right sign. So rev-vdW-DF2 missed our pass mark (0.2 eV and 25%, with differences under 50% off and 85% right in sign). RPBE met it. Trends between faces are barely tested. No measured case had a halogen, a precursor or a large ligand, or was on Mo or a silicide.", "Against 9 binding energies of H, O and small molecules on Ru, Rh and Ir, derived from measurements, the mean absolute error was 0.33 eV (29% of the mean size) in rev-vdW-DF2, 0.49 (43%) in r²SCAN+rVV10, 0.33 (29%) in optB88-vdW and 0.29 (25%) in RPBE. In rev-vdW-DF2, all of them were too strong. RPBE's error is mostly that of NH₃ and two alkanes, which it binds too weakly or not at all. In rev-vdW-DF2, 7 differences between them of over 0.2 eV (0.61 on average) were 25% off, and 100% had the right sign. So rev-vdW-DF2 missed our pass mark (0.2 eV and 25%, with differences under 50% off and 85% right in sign). Trends between faces are barely tested. No measured case had a halogen, a precursor or a large ligand, or was on Mo or a compound."], "this_network": {"fragments": 76, "steps": {"with a saddle": 121, "with no saddle on their lowest proposed path": 2}, "layers": 17}, "how_steps_are_given": "Each functional's list is the reaction energy and the barrier (electronic, in eV), and log10 of the rate constant per second at 200, 300 and 400 °C. All are for the bare face, and count from reactants that lie apart, so crowding changes them. A rate is the constant times each reactant's coverage, and a landing's is for one site at its dose's pressure. The bonds and the prefactor are rev-vdW-DF2's, and the prefactor goes with the electronic barrier at 300 °C. The lists of fastest steps rank only scissions, chosen transfers and desorption, and not additions or most other reverse steps, which may be faster.", "cycle": {"simulation": "rev-vdW-DF2's at 400 °C", "outcome": "unlimited growth, with solid C favoured; the precursor by itself deposits more if its residues can form Ni3C (which is unstable to its elements at 300 °C, and so stands for an impure film)", "its last cycle's balance for each Ni atom, to two figures, without traces but with side reactions, which an endless supply of gas can make huge": "Ni(dmap)2(g) + 0.43 CH3OH(g) → Ni(s) + 2 CH3N(CH3)CH2C(CH3)O(g) + 0.23 HCHO(g) + 0.23 CO(g) + 1.7 H2(g)", "route": "One closed route along that cycle's net flows, for one unit of Ni. Others run beside it, so its net reaction needn't be the balance. On balance this route takes up no CH3OH.", "net": {"reaction": "Ni(dmap)2(g) → Ni(s) + 2 CH3N(CH3)CH2C(CH3)O(g) + H2(g)", "electronic energy, and free energy at 200, 300 and 400 °C with each gas at 1 bar, in eV": {"rev-vdW-DF2": [1.03, -1.21, -1.61, -2.01], "r²SCAN+rVV10": [1.39, -0.84, -1.24, -1.64], "optB88-vdW": [1.13, -1.11, -1.51, -1.9], "RPBE": [0.17, -2.07, -2.47, -2.86]}, "agreement": "The functionals agree on the sign at 300 °C, where they differ by up to 1.23 eV, or 72% of its mean size.", "by_other_methods": {"about": "Enthalpy at 298 K, partly from measurement. The gases and the solid's free atoms are in each method, in Gaussians, with rev-vdW-DF2's vibrations. The atoms condense by their elements' measured enthalpies of sublimation (CRC Handbook, 2000), and a compound forms from its elements in rev-vdW-DF2. It has no spin–orbit coupling, whose lowering of a heavy atom would put deposition further downhill. No rate or simulation uses it. Against the tabulated enthalpies of 12 reductions of gaseous halides and oxides by H₂, the mean absolute error was 0.46 eV (20% of the mean size) in ωB97M-V, 0.55 (23%) in ωB97M(2) and 0.35 (15%) in CCSD(T). So ωB97M-V missed our pass mark (0.5 eV and 15%). On the 26 reactions by which the slabs' methods were checked, the mean absolute error was 0.72 eV (21% of the mean size) in ωB97M-V, 0.85 (25%) in ωB97M(2) and 0.32 (9.4%) in CCSD(T). On the 3 that burn ligands, the mean absolute error was 1.68 eV (2.7% of the mean size) in ωB97M-V, 1.68 (2.7%) in ωB97M(2) and 0.32 (2.1%) in CCSD(T) (on the 1 that gave a value). No scored case had Rh or Ir. The double hybrid ωB97M(2) can break down on Ni and Co complexes: it gives 4.0 eV for Ni(CO)4 → Ni + 4 CO, over twice CCSD(T)'s 1.9. No scored case had Co.", "enthalpy_at_25_°C_eV": {"CCSD(T)": 1.46, "ωB97M-V": 0.66, "ωB97M(2)": 1.64}}}, "doses": [{"dose": "Ni(dmap)2", "sum": "Ni(dmap)2(g) → Ni(s) + 2 CH3N(CH3)CH2C(CH3)O(g) + H2(g)", "steps": [{"step": "Ni(dmap)2(g) → Ni(dmap)2*", "rev-vdW-DF2": [-2.28, 0.0, 3.7, 3.7, 3.6], "r²SCAN+rVV10": [-2.98, 0.0, 3.7, 3.7, 3.6], "optB88-vdW": [-2.53, 0.0, 3.7, 3.7, 3.6], "RPBE": [0.22, 0.22, -3.9, -3.4, -3.0]}, {"step": "Ni(dmap)2* → Ni(CH3N(CH3)CH2C(CH3)O)(dmap)* + H*", "rev-vdW-DF2": [-0.42, 0.79, 7.4, 8.6, 9.5], "r²SCAN+rVV10": [-0.34, 1.04, 4.7, 6.4, 7.7], "optB88-vdW": [-0.31, 0.86, 6.6, 8.0, 9.0], "RPBE": [0.09, 0.63, 9.1, 10.0, 10.7], "bonds_at_the_saddle": "C–H 1.68 Å", "log10_prefactor": 15.6}, {"step": "Ni(CH3N(CH3)CH2C(CH3)O)(dmap)* → Ni(dmap)* + CH3N(CH3)CH2C(CH3)O*", "note": "Its lowest proposed path had no saddle. Any further barrier is the height of a pose on that path over the lowest one.", "rev-vdW-DF2": [0.13, 0.61, 7.5, 8.7, 9.6], "r²SCAN+rVV10": [0.05, 0.53, 8.3, 9.4, 10.2], "optB88-vdW": [0.16, 0.57, 7.9, 9.0, 9.9], "RPBE": [-0.26, 0.49, 8.8, 9.8, 10.5], "log10_prefactor": 14.1}, {"step": "Ni(dmap)* → Ni(CH3N(CH3)CH2C(CH3)O)* + H*", "rev-vdW-DF2": [0.11, 0.9, 5.8, 7.2, 8.2], "r²SCAN+rVV10": [0.34, 1.04, 4.4, 6.0, 7.2], "optB88-vdW": [0.17, 0.95, 5.3, 6.8, 7.8], "RPBE": [0.05, 0.99, 4.9, 6.4, 7.5], "bonds_at_the_saddle": "C–H 1.62 Å", "log10_prefactor": 15.1}, {"step": "Ni(CH3N(CH3)CH2C(CH3)O)* → Ni* + CH3N(CH3)CH2C(CH3)O*", "rev-vdW-DF2": [0.37, 0.68, 3.7, 4.9, 5.8], "r²SCAN+rVV10": [0.16, 0.35, 7.2, 7.8, 8.2], "optB88-vdW": [0.4, 0.71, 3.4, 4.7, 5.6], "RPBE": [1.12, 1.53, -5.4, -2.6, -0.6], "bonds_at_the_saddle": "Ni–O 2.56 Å", "log10_prefactor": 10.9}, {"step": "CH3N(CH3)CH2C(CH3)O* → CH3N(CH3)CH2C(CH3)O(g)", "times": "2", "rev-vdW-DF2": [1.6, 1.6, 3.7, 6.5, 8.5], "r²SCAN+rVV10": [2.11, 2.11, -1.7, 2.1, 4.8], "optB88-vdW": [1.68, 1.68, 2.9, 5.9, 7.9], "RPBE": [-0.38, 0.0, 13.0, 13.1, 13.1], "log10_prefactor": 20.6}, {"step": "2 H* → H2*, with no saddle by assumption", "note": "Many starts of H2* fell apart as they relaxed on the learned potential PET-MAD, so the simulation lets it split and rejoin with no saddle, beside any path that has one. DFT didn't test that.", "reaction_energy_eV": {"rev-vdW-DF2": 0.82, "r²SCAN+rVV10": 0.85, "optB88-vdW": 0.79, "RPBE": 0.76}}, {"step": "H2* → H2(g)", "rev-vdW-DF2": [0.26, 0.26, 11.8, 12.2, 12.4], "r²SCAN+rVV10": [0.35, 0.35, 10.9, 11.4, 11.7], "optB88-vdW": [0.2, 0.2, 12.5, 12.7, 12.9], "RPBE": [0.0, 0.0, 13.0, 13.1, 13.1], "log10_prefactor": 14.4}, {"step": "Ni* → Ni(s)", "reaction_energy_eV": {"rev-vdW-DF2": -1.17, "r²SCAN+rVV10": -1.26, "optB88-vdW": -1.11, "RPBE": -1.05}}]}]}, "competing_reactions": {"fastest_steps_of_each_reactant_and_ligand": {"Ni(dmap)2*": [{"step": "Ni(dmap)2* → Ni(CH3N(CH3)CH2C(CH3)O)(dmap)* + H*", "values": "as above"}, {"step": "Ni(dmap)2* → Ni(CH3N(CH2)CH2CH(CH3)O)(dmap)* + H*", "rev-vdW-DF2": [-0.37, 0.81, 5.6, 6.8, 7.7], "r²SCAN+rVV10": [-0.42, 0.89, 4.8, 6.2, 7.2], "optB88-vdW": [-0.21, 0.92, 4.5, 5.9, 6.9], "RPBE": [0.2, 1.14, 2.1, 4.0, 5.3], "bonds_at_the_saddle": "C–H 1.53 Å", "log10_prefactor": 14.0}, {"step": "Ni(dmap)2* + H* → Ni(dmap)* + Hdmap*", "note": "Its top is the highest of several saddles.", "rev-vdW-DF2": [0.39, 0.95, 4.1, 5.8, 7.0], "r²SCAN+rVV10": [0.66, 1.14, 2.0, 4.1, 5.5], "optB88-vdW": [0.41, 0.99, 3.7, 5.4, 6.7], "RPBE": [-0.14, 1.03, 3.2, 5.0, 6.3], "bonds_at_the_saddle": "Ni–O 1.96 Å, O–H 1.44 Å", "log10_prefactor": 14.1}, {"step": "Ni(dmap)2* → Ni(dmap)2(g)", "rev-vdW-DF2": [2.28, 2.28, -6.0, -1.9, 1.1], "r²SCAN+rVV10": [2.98, 2.98, -13.4, -7.9, -4.1], "optB88-vdW": [2.53, 2.53, -8.7, -4.0, -0.8], "RPBE": [-0.22, 0.0, 13.0, 13.1, 13.1], "log10_prefactor": 18.2}], "CH3OH*": [{"step": "CH3OH* → CH3OH(g)", "rev-vdW-DF2": [0.58, 0.58, 10.4, 11.3, 11.9], "r²SCAN+rVV10": [0.75, 0.75, 8.6, 9.8, 10.6], "optB88-vdW": [0.63, 0.63, 9.8, 10.8, 11.5], "RPBE": [0.0, 0.0, 13.0, 13.1, 13.1], "log10_prefactor": 16.4}, {"step": "dmap* + CH3OH* → Hdmap* + CH3O*", "rev-vdW-DF2": [0.25, 0.47, 7.7, 8.4, 8.9], "r²SCAN+rVV10": [0.42, 0.57, 6.7, 7.5, 8.1], "optB88-vdW": [0.25, 0.43, 8.1, 8.7, 9.2], "RPBE": [0.13, 0.54, 7.0, 7.8, 8.4], "bonds_at_the_saddle": "O–H 1.42 Å, O–H 1.07 Å", "log10_prefactor": 12.5}, {"step": "CH3OH* → CH2OH* + H*", "rev-vdW-DF2": [0.05, 0.81, 5.7, 6.9, 7.7], "r²SCAN+rVV10": [0.02, 0.98, 3.8, 5.4, 6.5], "optB88-vdW": [0.19, 0.91, 4.6, 6.0, 7.0], "RPBE": [0.42, 0.93, 4.5, 5.9, 6.9], "bonds_at_the_saddle": "C–H 1.56 Å", "log10_prefactor": 14.0}], "dmap*": [{"step": "dmap* + CH3OH* → Hdmap* + CH3O*", "values": "as above"}, {"step": "dmap* → CH3N(CH3)CH2C(CH3)O* + H*", "rev-vdW-DF2": [0.16, 0.87, 5.5, 6.9, 7.9], "r²SCAN+rVV10": [0.29, 1.0, 4.2, 5.8, 7.0], "optB88-vdW": [0.25, 0.97, 4.5, 6.1, 7.2], "RPBE": [0.39, 1.01, 4.1, 5.7, 6.8], "bonds_at_the_saddle": "C–H 1.50 Å", "log10_prefactor": 14.6}, {"step": "dmap* → CH3N(CH2)CH2CH(CH3)O* + H*", "rev-vdW-DF2": [0.04, 0.88, 5.1, 6.4, 7.4], "r²SCAN+rVV10": [0.11, 0.9, 4.9, 6.3, 7.3], "optB88-vdW": [0.13, 0.99, 3.9, 5.5, 6.6], "RPBE": [0.28, 1.08, 2.9, 4.6, 5.9], "bonds_at_the_saddle": "C–H 1.53 Å", "log10_prefactor": 14.2}]}, "the_precursor_alone": {"about": "One dose and purge of the precursor on the clean face at 400 °C, in rev-vdW-DF2's simulation.", "gases_given_off_less_taken_up_per_nm2": {"CH3N(CH3)CH2C(CH3)O(g)": 92, "H2(g)": 63, "Ni(dmap)2(g)": -48, "HCN(g)": 3.1, "CO(g)": 2.8, "CO2(g)": 0.14, "C2H2(g)": 0.03}, "left_on_each_nm2": {"C2*": 4.7, "C*": 0.093}, "one_of_its_routes": "Ni(dmap)2(g) → Ni(s) + 2 CH3N(CH3)CH2C(CH3)O(g) + H2(g)", "steps": [{"step": "Ni(dmap)2(g) → Ni(dmap)2*", "values": "as above"}, {"step": "Ni(dmap)2* → Ni(CH3N(CH3)CH2C(CH3)O)(dmap)* + H*", "values": "as above"}, {"step": "Ni(CH3N(CH3)CH2C(CH3)O)(dmap)* → Ni(dmap)* + CH3N(CH3)CH2C(CH3)O*", "values": "as above"}, {"step": "Ni(dmap)* → Ni(CH3N(CH3)CH2C(CH3)O)* + H*", "values": "as above"}, {"step": "Ni(CH3N(CH3)CH2C(CH3)O)* → Ni* + CH3N(CH3)CH2C(CH3)O*", "values": "as above"}, {"step": "CH3N(CH3)CH2C(CH3)O* → CH3N(CH3)CH2C(CH3)O(g)", "times": "2", "values": "as above"}, {"step": "2 H* → H2*, with no saddle by assumption", "values": "as above"}, {"step": "H2* → H2(g)", "values": "as above"}, {"step": "Ni* → Ni(s)", "values": "as above"}]}, "by_thermodynamics": {"about": "Each reactant's most favourable overall reaction by itself or with the film, whatever its rate, among the calculated solids and this network's gases, by rev-vdW-DF2's free energy at 300 °C.", "Ni(dmap)2": {"reaction": "Ni(dmap)2(g) → Ni(s) + 3 C(s) + CO2(g) + N2(g) + 6 CH4(g)", "electronic energy, and free energy at 200, 300 and 400 °C with each gas at 1 bar, in eV": {"rev-vdW-DF2": [-3.19, -8.85, -9.89, -10.92], "r²SCAN+rVV10": [-3.03, -8.68, -9.73, -10.75], "optB88-vdW": [-3.25, -8.9, -9.94, -10.97], "RPBE": [-5.11, -10.76, -11.8, -12.83]}, "agreement": "The functionals agree on the sign at 300 °C, where they differ by up to 2.07 eV, or 20% of its mean size."}, "CH3OH": {"reaction": "CH3OH(g) → 1/4 CO2(g) + 3/4 CH4(g) + 1/2 H2O(g)", "electronic energy, and free energy at 200, 300 and 400 °C with each gas at 1 bar, in eV": {"rev-vdW-DF2": [-0.68, -0.99, -1.04, -1.09], "r²SCAN+rVV10": [-0.7, -1.01, -1.06, -1.11], "optB88-vdW": [-0.68, -0.99, -1.04, -1.1], "RPBE": [-0.78, -1.09, -1.15, -1.2]}, "agreement": "The functionals agree on the sign at 300 °C, where they differ by up to 0.11 eV, or 10% of its mean size."}}, "decomposition_in_the_gas": {"method": "Single points in Gaussian bases in our DFT code, on PBE0-D3(BJ) structures, for the single steps that a search with the learned potential OrbMol-v2 found likeliest. Saddles have transition-state theory's rates, and bonds that break without one a ceiling, from rejoining at every collision. The rates are for 10 Pa of the vapour in 100 Pa of N2, and are forward ones alone, so less is lost where the products rejoin. Surfaces, chains and routes of several steps aren't counted, and can be far faster. Against 5 measured rates of silanes' and aluminium alkyls' eliminations at high pressure, the rates were off by a mean factor of 18.1 in ωB97M-V, 19.8 in PBE0-D3(BJ) and 86.0 in r²SCAN-D4. As free-energy barriers, in ωB97M-V, 8 differences between them of over 0.2 eV (0.68 on average) were 29% off, and 100% had the right sign. So ωB97M-V missed our pass mark (tenfold, with differences under 50% off and 85% right in sign). No transition metal's rate was checked, nor the slowing at low pressure. These rates aren't in the simulation.", "Ni(dmap)2": {"fastest_at_400_°C": "Ni(dmap)2 → NiH(dmap) + CH3N(CH3)CH2C(CH3)O", "doubts": ["Some of these results are doubtful; see the notes after them."], "log10 of the calculated channels' forward rate per second at 200, 300 and 400 °C": {"ωB97M-V": [-4.7, -1.4, 0.9], "PBE0-D3(BJ)": [-3.3, -0.3, 1.9], "r²SCAN-D4": [-3.3, 0.2, 2.5], "ωB97M(2)": [-8.7, -3.2, 0.1], "CCSD(T)": [-6.8, -1.6, 0.8]}, "notes_on_the_results": {"doubts": ["The total lacks Ni(dmap)2 → Ni(dmap)(CH3) + CH3N(CH3)CH2CHO, which has no rate but may be faster.", "The fastest channel, Ni(dmap)2 → NiH(dmap) + CH3N(CH3)CH2C(CH3)O, needs a change of spin, so its real rate may be lower by many powers of ten.", "ωB97M-V's energy of Ni(dmap)2 → NiH(dmap) + CH3N(CH3)CH2C(CH3)O is 44 kJ/mol below CCSD(T)'s 293 (both electronic), so the main value is unsure.", "The energy of Ni(dmap)2 → NiH(dmap) + CH3N(CH3)CH2C(CH3)O by ωB97M(2) lies 49 kJ/mol outside the other functionals' 243 to 262 (all electronic). Either side may be wrong."]}}, "CH3OH": {"fastest_at_400_°C": "CH3OH → CH3 + OH", "log10 of a ceiling on the calculated channels' forward rate per second at 200, 300 and 400 °C": {"ωB97M-V": [-27.2, -20.1, -15.0], "PBE0-D3(BJ)": [-26.3, -19.3, -14.4], "r²SCAN-D4": [-24.5, -17.9, -13.2], "ωB97M(2)": [-27.5, -20.3, -15.2], "CCSD(T)": [-26.8, -19.7, -14.8]}}}}, "simulated_growth": {"about": "Simulated every 25 °C. Growth is the metal's atoms a nm² in the last cycle, and counts from 0.15. It's unlimited, as in chemical vapour deposition, if it's over 30 or if a dose of the precursor by itself still deposits over a quarter as much after 200 to 1,900 s of it, on the shared steps, which lack any traps or routes that this cycle's add. That deposit may then still be changing, by tenfold or more. What one reactant deposits otherwise is named at about that share, and etching is a net loss of the metal. Such rates assume an endless supply of gas. Self-limited growth needn't be saturated, since the cycle may clear the residues that stop a reactant by itself. A window is where growth is self-limited, the metal's share of the deposit is within 9 at.% of the film's, the precursor doesn't go on depositing with its residues, and no foreign solid is named. One is named only if it's favoured at the end of every dose (in unlimited growth, of the precursor's), among the elements and the incomplete set of compounds, nearly all binary, that were calculated. The face also has to hold over one atom a nm² of each of its foreign elements, even if only in whole ligands, so a solid may be favoured within a window too. Of several, the one that gains most for each of its atoms is named, though another may be more stable. All four functionals put every checked deposition from a halide, a carbonyl or RuO4 too far uphill, by about half of its enthalpy's mean size, so a lack of growth, or etching, may be false even where they agree.", "doubt": "With no Hubbard U, rev-vdW-DF2 forms NiO from its elements with a static energy of -1.50 eV, 40% less in size than r²SCAN+rVV10's -2.51, so it may miss an oxide. The precursor's carbon has no sink in the model's main runs, so any that stays shuts the face, and limits the growth by assumption. A lack of deposition by the precursor alone, or a window's upper end, is therefore no sign that it's stable. In the other limit, if its carbon can also become graphite with no barrier, which may be too easy, the precursor alone first goes on depositing at 150 °C in rev-vdW-DF2. Only bare C atoms and chains become graphite, so any other fragments can jam the face, and delay that by over 100 K. ", "rev-vdW-DF2": {"outcomes": {"50 to 150 °C": "no growth of Ni, with solid C favoured", "175 to 375 °C": "no growth of Ni, with solid C favoured; the precursor by itself deposits more if its residues can form Ni3C (which is unstable to its elements at 300 °C, and so stands for an impure film)", "400 to 650 °C": "unlimited growth, with solid C favoured; the precursor by itself deposits more if its residues can form Ni3C (which is unstable to its elements at 300 °C, and so stands for an impure film)"}, "°C": [100, 150, 200, 250, 300, 350, 400], "Ni in a cycle": [0, 0, 0, 0.014, 0.021, 0.061, 0.17], "Ni from the precursor alone, with no sink for its carbon": [0, 0, 0, 0.0098, 0.024, 0.048, 0.12], "the same if its residues can form solids": [0, 0, 0.37, 0.51, 0.67, 0.75, 0.88], "Ni from the precursor alone, if its residues can form solids, and its carbon graphite, with no barrier": [0, 0.19, 0.34, 0.46, 0.6, 0.7, 0.84], "still_changing_in_the_last_cycle": "75 and 225 to 250 °C", "earlier_cycles_that_did_grow_where_the_last_doesn't,_if_ten_or_more": {"75 °C": 59, "100 °C": 14, "250 °C": 33, "275 °C": 25, "300 °C": 12}, "C left in broken ligands by its first dose": [11, 11, 11, 9.6, 7.8, 8.6, 9.5], "at_375_°C_where_the_cycles_give_no_growth": {"left_on_each_nm2": {"C2*": 4.7, "C*": 0.08}, "most_limiting_step": "Ni(dmap)2* → Ni(CH3N(CH3)CH2C(CH3)O)(dmap)* + H*, in the dose and purge of Ni(dmap)2. Its barrier on the bare face is 0.79 eV. Made ten times faster both ways, it raises the growth a few cycles later from 0.1 to 1.3, the most of 18 tried that pile up no residue. Over the last 20 of 200 more cycles the mean growth is 1.3 with that haste, and 0.1 without."}}, "r²SCAN+rVV10": {"outcomes": {"50 to 650 °C": "no growth of Ni, with solid C favoured"}, "°C": [100, 150, 200, 250, 300, 350, 400], "Ni in a cycle": [0, 0, 0, 0.0077, 0, 0, 0.0097], "Ni from the precursor alone, with no sink for its carbon": [0, 0, 0, 0, 0, 0, 0], "Ni from the precursor alone, if its residues can form solids, and its carbon graphite, with no barrier": [0.021, 0.028, 1.9, 11, 120, 1100, 7400], "C left in broken ligands by its first dose": [11, 12, 11, 9.3, 9.0, 9.1, 9.5], "at_400_°C_where_the_cycles_give_no_growth": {"left_on_each_nm2": {"C2*": 4.7}, "most_limiting_step": "C2H2* → C2H2(g), in the dose and purge of CH3OH. Its barrier on the bare face is 2.99 eV. Made ten times faster both ways, it raises the growth a few cycles later from 0.0097 to 0.044, the most of 39 tried that pile up no residue. Over the last 20 of 200 more cycles the mean growth is 0.044 with that haste, and 0.0097 without."}}, "optB88-vdW": {"outcomes": {"50 to 75 °C": "no growth of Ni, with solid C favoured", "100 °C": "self-limited growth, with solid C favoured", "125 to 150 °C": "no growth of Ni, with solid C favoured", "175 to 200 °C": "no growth of Ni, with solid C favoured; the precursor by itself deposits more if its residues can form Ni3C (which is unstable to its elements at 300 °C, and so stands for an impure film)", "225 to 325 °C": "unlimited growth, with solid C favoured; the precursor by itself deposits more if its residues can form Ni3C (which is unstable to its elements at 300 °C, and so stands for an impure film)", "350 to 650 °C": "unlimited growth, with solid C favoured"}, "°C": [100, 150, 200, 250, 300, 350, 400], "Ni in a cycle": [0.2, 0, 0.0065, 0.25, 0.47, 3.8, 12], "Ni from the precursor alone, with no sink for its carbon": [0.024, 0, 0.021, 0.27, 0.66, 3.6, 12], "the same if its residues can form solids": [0.024, 0, 0.84, 2.0, 3.5, 4.1, 4.4], "Ni from the precursor alone, if its residues can form solids, and its carbon graphite, with no barrier": [0.024, 0.25, 0.8, 1.8, 2.9, 3.6, 4.0], "still_changing_in_the_last_cycle": "100 and 250 °C", "earlier_cycles_that_did_grow_where_the_last_doesn't,_if_ten_or_more": {"125 °C": 27}, "C left in broken ligands by its first dose": [11, 11, 11, 10, 7.4, 8.9, 9.4], "at_75_°C_where_the_cycles_give_no_growth": {"left_on_each_nm2": {"CH3N(C)CH2CH(CH3)O*": 2.1, "O*": 0.34, "CH3N(C)CH2CCH*": 0.34}, "most_limiting_step": "Ni(dmap)2* → Ni(CH3N(CH3)CH2C(CH3)O)(dmap)* + H*, in the dose and purge of Ni(dmap)2. Its barrier on the bare face is 0.86 eV. Made ten times faster both ways, it raises the growth a few cycles later from 0.074 to 0.32, the most of 10 tried that pile up no residue. Over the last 20 of 200 more cycles the mean growth is 0.28 with that haste, and 0.063 without."}}, "RPBE": {"outcomes": {"50 to 650 °C": "no growth of Ni"}, "°C": [100, 150, 200, 250, 300, 350, 400], "Ni in a cycle": [0, 0, 0, 0, 0, 0, 0], "Ni from the precursor alone, with no sink for its carbon": [0, 0, 0, 0, 0, 0, 0], "Ni from the precursor alone, if its residues can form solids, and its carbon graphite, with no barrier": [0, 0, 0, 0, 0, 0, 0], "C left in broken ligands by its first dose": [0, 0, 0, 0, 0, 0, 0], "at_400_°C_where_the_cycles_give_no_growth": {"left_on_each_nm2": {}, "most_limiting_step": "Ni(dmap)2* → Ni(CH3N(CH3)CH2C(CH3)O)(dmap)* + H*, in the dose and purge of Ni(dmap)2. Its barrier on the bare face is 0.63 eV. Made ten times faster both ways, it raises the growth a few cycles later from 0.0001 to 0.00099, the most of 21 tried that pile up no residue. Over the last 20 of 200 more cycles the mean growth is 0.00099 with that haste, and 0.0001 without."}}, "rev-vdW-DF2, if every adsorbate crowds every other": {"50 to 175 °C": "no growth of Ni, with solid C favoured", "200 to 325 °C": "no growth of Ni, with solid C favoured; the precursor by itself deposits more if its residues can form Ni3C (which is unstable to its elements at 300 °C, and so stands for an impure film)", "350 to 650 °C": "unlimited growth, with solid C favoured; the precursor by itself deposits more if its residues can form Ni3C (which is unstable to its elements at 300 °C, and so stands for an impure film)"}}, "one_simulated_cycle": {"about": "Cycle 7 of rev-vdW-DF2's simulation at 400 °C, on each nm². Only the largest amounts are given.", "doses": [{"dose": "Ni(dmap)2", "gases_given_off_less_taken_up": {"CH3N(CH3)CH2C(CH3)O(g)": 0.34, "H2(g)": 0.19, "Ni(dmap)2(g)": -0.17, "C2H2(g)": 0.0053}, "left_after_its_purge": {"C2*": 4.7, "C*": 0.093}}, {"dose": "CH3OH", "gases_given_off_less_taken_up": {"H2(g)": 0.11, "CH3OH(g)": -0.075, "HCHO(g)": 0.041, "CO(g)": 0.035}, "left_after_its_purge": {"C2*": 4.7, "C*": 0.093}}]}, "simulated_window_up_to_400_°C": {"rev-vdW-DF2": "none", "r²SCAN+rVV10": "none", "optB88-vdW": "none", "RPBE": "none", "agreement": "No functional has one.", "rev-vdW-DF2, if every adsorbate crowds every other": "none", "self-limited growth, without the window's other conditions": {"rev-vdW-DF2": "none", "r²SCAN+rVV10": "none", "optB88-vdW": "100 °C", "RPBE": "none"}}}